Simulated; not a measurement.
{"material": "amorphous SiO₂/largely crystalline HfO₂ with an oxide layer of 75% V and 25% W", "family": "dipole layers between amorphous silica and largely crystalline hafnia", "design": {"dopant": "W", "codopant": "V", "share": 75}, "added_cations_1e14_per_cm2": {"V": 5.44, "W": 1.81}, "method": "Learned potentials made this structure. NEP89 quenched the two films, and PET-MAD relaxed them, and then, with every mass set to 25 u, melted the middle of the stack at 5000 K, held it at 3200 K for 4.5 ps, cooled it to 1400 K in 9 ps and then to 100 K, and relaxed it. r²SCAN at 500 eV (PAW, Γ point, dipole correction) then relaxed it for up to 12 steps, towards 0.12 eV/Å. Atoms tagged 0 stayed where the potentials put them, and those tagged 2 moved as one body. The undoped stacks' and crystalline oxides' values were calculated beforehand in the DFT code, with the same PAW files. A threshold shift is the vacuum step of a blank, which is the same stack with a layer of HfO₂, less this stack's.", "check_against_measurements": "This method missed its check: for six elements, differences between mean shifts were 0.32 V off, where 0.25 was allowed and predicting no change gives 0.44. That supports a large change's direction, and not its size. The other quantities are unchecked. No measured shift was compared for V. No measured shift was compared for W.", "limits": "There is no silicon channel, gate metal or fixed charge, and the layer was put at the interface by hand. The potentials have no explicit long-range electrostatics. PET-MAD's energies favour large dipoles more than r²SCAN's do, so it probably exaggerates differences between layers. The slab's free faces can set its gap. The melt's height is fixed by an assumed volume for each oxide, which the added thickness mostly repeats.", "note": "This is one small glass. Its step scatters from glass to glass by 0.6 to 1.2 V, depending on the layer, so only the mean of many is a prediction. A state's shares are as the DFT code divides it among the atoms, and another division would give other shares.", "zero_of_the_shifts": "The blank only adds HfO₂ to HfO₂, which should shift nothing, yet its vacuum step lies 0.26 ± 0.05 V from that of the stack with no layer, for an unknown cause. So the zero of these shifts is unsure by about that much, and those from the blank were mostly more negative than the measured ones. This layer's mean shift is negative from the blank and positive from the stack with no layer, so the calculation doesn't show which way it moves a threshold.", "threshold_shift_of_all_cells_V": {"mean": -0.19, "standard_error": 0.072, "cells": 119, "mean_from_the_stack_with_no_layer": 0.081}, "r2SCAN": {"vacuum_step_hafnia_less_silica_eV": -1.58, "slab_gap_eV": 2.452, "highest_filled_state_shares": {"O": 0.95, "Si": 0.0, "Hf": 0.03, "V": 0.01, "W": 0.0}, "lowest_empty_state_shares": {"O": 0.25, "Si": 0.0, "Hf": 0.04, "V": 0.71, "W": 0.0}, "threshold_shift_V": -0.249, "largest_force_left_eV_per_angstrom": 0.118, "dopants": {"V": {"effective_coordination_number": 3.83, "oxygen_bond_angstrom": 1.723, "share_of_its_oxygens_on_Si": 0.17, "share_of_its_oxygens_on_Hf": 0.71}, "W": {"effective_coordination_number": 4.4, "oxygen_bond_angstrom": 1.845, "share_of_its_oxygens_on_Si": 0.1, "share_of_its_oxygens_on_Hf": 0.6}}, "Si_O_Si_bridges": 45, "oxygens_on_one_Si": 6, "O_O_bonds": 0}, "structure_from_the_learned_potentials": {"cell_angstrom": [10.5, 10.5, 30.0], "elements": "O O Si O O Si O O O O Si Si O Si O O Si Si Si O Si O O O Si Si O O O O Si Si O O O O Si O O O O O Si O Si Si O Si O O O O Si O O O O O O O O Si O Si Si Si O O Si O O O O O Hf O O O O O O Hf Hf Hf Hf O Hf Hf O O O O O O O Hf O Hf O O O O O O Hf O Hf Hf O O Hf O Hf O O O O O Hf Hf Hf O O Hf O O O Hf O O O Hf Hf O O Hf O O O O Hf Hf O O V O V O O V V O V O W O O O O O O O O O V O O W O O O O O", "tags": "10011100110111100111001010010100011010000001010000110001011001111111010121122121211112211111222221211221122211222122111111112222111221221211222211111111111111111111111111111", "positions_angstrom": [[9.87, 5.565, 14.754], [4.109, 6.675, 7.341], [1.584, 4.051, 7.865], [9.383, 9.768, 12.167], [8.706, 3.455, 12.217], [1.916, 2.208, 11.225], [2.352, 7.379, 5.588], [8.678, 5.124, 7.482], [2.584, 2.058, 9.727], [8.877, 3.458, 9.584], [1.629, 8.667, 6.309], [9.042, 6.197, 13.551], [0.745, 8.106, 12.906], [1.847, 8.18, 9.483], [6.317, 1.5, 16.037], [1.655, 8.47, 7.935], [7.398, 9.168, 8.398], [0.628, 6.962, 11.761], [8.112, 10.255, 11.287], [4.085, 4.894, 10.534], [3.836, 0.393, 6.166], [2.869, 3.189, 7.397], [1.958, 5.992, 11.711], [0.127, 3.354, 7.7], [2.661, 5.563, 10.282], [7.943, 5.652, 6.118], [7.91, 9.407, 5.298], [0.524, 7.614, 10.271], [6.96, 10.434, 7.477], [2.94, 6.996, 9.599], [5.672, 6.67, 7.761], [6.789, 10.482, 5.857], [5.194, 10.15, 5.616], [2.328, 9.516, 10.206], [3.999, 9.173, 12.233], [5.534, 3.272, 6.523], [9.932, 8.944, 13.455], [0.074, 8.82, 5.821], [6.182, 8.06, 8.457], [6.534, 6.389, 6.43], [7.602, 4.289, 5.245], [2.514, 9.981, 5.914], [3.943, 3.288, 6.167], [4.491, 0.479, 10.345], [9.007, 8.393, 6.023], [3.328, 10.244, 11.252], [3.984, 0.674, 7.772], [2.973, 6.073, 6.335], [8.116, 2.613, 7.148], [3.692, 1.853, 5.412], [0.307, 2.291, 11.056], [1.712, 4.573, 9.42], [9.042, 3.619, 7.996], [3.614, 4.779, 5.513], [7.008, 1.477, 5.212], [5.093, 2.828, 9.247], [8.846, 6.849, 5.471], [2.42, 3.507, 12.042], [7.535, 5.44, 13.38], [8.65, 8.45, 7.622], [5.913, 5.393, 8.729], [4.053, 1.544, 9.189], [8.352, 1.287, 10.88], [9.24, 2.621, 10.928], [7.221, 4.013, 12.51], [5.428, 4.32, 9.864], [8.816, 7.786, 13.823], [6.484, 4.225, 11.092], [7.038, 2.917, 5.982], [7.908, 9.502, 9.87], [1.665, 5.462, 7.086], [6.798, 10.05, 12.202], [0.391, 5.938, 24.781], [9.176, 7.613, 19.265], [1.967, 3.822, 20.712], [8.031, 7.679, 22.773], [5.311, 0.684, 22.968], [6.046, 7.566, 11.352], [8.075, 2.427, 24.727], [4.073, 9.42, 21.043], [0.386, 2.438, 24.786], [5.284, 1.29, 17.814], [7.714, 7.521, 20.701], [2.275, 2.422, 17.451], [5.892, 6.15, 14.85], [0.384, 9.441, 24.788], [6.783, 4.179, 24.354], [2.838, 7.76, 20.65], [9.272, 9.264, 21.209], [1.58, 9.588, 20.247], [2.481, 6.253, 17.173], [5.816, 0.682, 19.704], [8.031, 4.176, 22.769], [8.075, 9.424, 24.733], [5.31, 4.184, 22.964], [1.533, 7.689, 24.359], [0.06, 0.686, 22.97], [2.86, 0.706, 20.577], [2.781, 7.695, 22.772], [3.932, 2.705, 21.078], [4.75, 0.889, 13.923], [8.031, 0.676, 22.774], [5.31, 7.687, 22.966], [9.119, 2.355, 21.196], [5.225, 4.259, 20.105], [0.058, 7.688, 22.972], [4.195, 2.434, 23.253], [6.782, 7.679, 24.357], [6.778, 9.375, 20.85], [3.931, 2.065, 16.408], [1.531, 0.689, 24.362], [8.08, 5.923, 24.727], [9.446, 2.433, 23.256], [5.895, 3.226, 18.256], [5.634, 2.432, 24.781], [2.826, 9.44, 24.732], [2.145, 5.511, 14.347], [4.785, 7.12, 16.219], [8.339, 4.127, 20.654], [0.924, 5.45, 15.974], [10.153, 9.503, 19.41], [10.298, 9.842, 14.733], [9.172, 6.02, 21.149], [7.628, 0.88, 20.686], [2.782, 4.187, 22.768], [2.832, 5.939, 24.722], [2.829, 2.442, 24.73], [9.448, 5.933, 23.255], [8.821, 0.424, 19.186], [4.852, 5.532, 18.438], [1.373, 1.998, 20.662], [9.444, 9.436, 23.259], [6.78, 0.679, 24.359], [3.739, 5.866, 21.027], [5.638, 5.932, 24.778], [4.198, 5.936, 23.25], [6.621, 5.577, 20.763], [0.06, 4.184, 22.97], [6.711, 2.902, 20.645], [1.225, 6.827, 19.903], [1.536, 4.186, 24.357], [4.194, 9.436, 23.257], [5.633, 9.432, 24.785], [2.781, 0.693, 22.775], [4.0, 6.754, 17.654], [0.912, 1.006, 17.131], [10.292, 6.105, 19.352], [3.848, 8.075, 18.921], [6.364, 3.044, 13.483], [3.132, 4.584, 13.341], [5.521, 9.203, 19.401], [9.817, 6.072, 12.114], [5.704, 8.665, 12.439], [3.39, 1.052, 18.696], [5.217, 2.263, 14.798], [2.73, 3.778, 18.934], [2.278, 9.481, 15.951], [0.171, 8.946, 17.51], [0.069, 4.435, 19.97], [2.406, 0.863, 12.003], [10.402, 5.911, 17.714], [5.558, 9.745, 17.789], [5.68, 4.232, 15.755], [7.349, 5.995, 16.306], [0.803, 9.972, 16.273], [8.279, 3.362, 16.332], [1.238, 3.634, 16.322], [7.147, 4.352, 17.1], [5.96, 7.941, 13.976], [4.612, 5.439, 13.335], [3.603, 3.3, 14.313], [8.07, 4.699, 18.701], [6.376, 7.771, 19.143]]}, "structure_after_r2SCAN": {"cell_angstrom": [10.5, 10.5, 30.0], "elements": "O O Si O O Si O O O O Si Si O Si O O Si Si Si O Si O O O Si Si O O O O Si Si O O O O Si O O O O O Si O Si Si O Si O O O O Si O O O O O O O O Si O Si Si Si O O Si O O O O O Hf O O O O O O Hf Hf Hf Hf O Hf Hf O O O O O O O Hf O Hf O O O O O O Hf O Hf Hf O O Hf O Hf O O O O O Hf Hf Hf O O Hf O O O Hf O O O Hf Hf O O Hf O O O O Hf Hf O O V O V O O V V O V O W O O O O O O O O O V O O W O O O O O", "tags": "10011100110111100111001010010100011010000001010000110001011001111111010121122121211112211111222221211221122211222122111111112222111221221211222211111111111111111111111111111", "positions_angstrom": [[9.612, 5.412, 14.675], [4.109, 6.675, 7.341], [1.584, 4.051, 7.865], [9.314, 9.743, 12.146], [8.624, 3.374, 12.227], [1.808, 2.107, 11.173], [2.352, 7.379, 5.588], [8.678, 5.124, 7.482], [2.506, 1.994, 9.692], [8.845, 3.427, 9.58], [1.629, 8.667, 6.309], [8.87, 6.078, 13.439], [0.614, 7.985, 12.845], [1.792, 8.131, 9.477], [6.088, 1.216, 15.875], [1.655, 8.47, 7.935], [7.398, 9.168, 8.398], [0.52, 6.845, 11.698], [8.025, 10.218, 11.295], [4.054, 4.864, 10.526], [3.836, 0.393, 6.166], [2.869, 3.189, 7.397], [1.879, 5.917, 11.706], [0.127, 3.354, 7.7], [2.631, 5.531, 10.288], [7.943, 5.652, 6.118], [7.91, 9.407, 5.298], [0.458, 7.512, 10.212], [6.96, 10.434, 7.477], [2.905, 6.968, 9.619], [5.672, 6.67, 7.761], [6.789, 10.482, 5.857], [5.194, 10.15, 5.616], [2.229, 9.468, 10.222], [3.937, 9.072, 12.179], [5.534, 3.272, 6.523], [9.802, 8.814, 13.378], [0.074, 8.82, 5.821], [6.182, 8.06, 8.457], [6.534, 6.389, 6.43], [7.602, 4.289, 5.245], [2.514, 9.981, 5.914], [3.943, 3.288, 6.167], [4.417, 0.439, 10.346], [9.007, 8.393, 6.023], [3.26, 10.184, 11.241], [3.984, 0.674, 7.772], [2.973, 6.073, 6.335], [8.116, 2.613, 7.148], [3.692, 1.853, 5.412], [0.2, 2.163, 11.02], [1.688, 4.547, 9.42], [9.042, 3.619, 7.996], [3.614, 4.779, 5.513], [7.008, 1.477, 5.212], [5.027, 2.805, 9.226], [8.846, 6.849, 5.471], [2.277, 3.435, 11.967], [7.355, 5.338, 13.31], [8.65, 8.45, 7.622], [5.913, 5.393, 8.729], [4.001, 1.516, 9.189], [8.204, 1.26, 10.89], [9.147, 2.56, 10.915], [7.112, 3.891, 12.474], [5.385, 4.296, 9.827], [8.655, 7.672, 13.677], [6.437, 4.137, 11.043], [7.038, 2.917, 5.982], [7.877, 9.47, 9.88], [1.665, 5.462, 7.086], [6.724, 9.947, 12.219], [-0.153, 5.554, 24.662], [8.559, 7.219, 19.188], [1.605, 3.53, 20.581], [7.487, 7.295, 22.653], [4.767, 0.299, 22.848], [6.001, 7.472, 11.367], [7.532, 2.043, 24.608], [3.56, 9.061, 20.94], [-0.158, 2.054, 24.667], [5.039, 0.884, 17.619], [7.053, 6.962, 20.56], [2.071, 2.086, 17.354], [5.663, 6.01, 14.799], [-0.16, 9.056, 24.668], [6.239, 3.794, 24.235], [2.293, 7.424, 20.517], [8.755, 9.13, 21.083], [1.116, 9.265, 20.106], [2.097, 5.883, 17.173], [5.651, 0.206, 19.447], [7.487, 3.792, 22.65], [7.531, 9.04, 24.614], [4.766, 3.799, 22.845], [0.989, 7.305, 24.239], [-0.483, 0.302, 22.851], [2.383, 0.366, 20.446], [2.237, 7.31, 22.652], [3.466, 2.297, 21.005], [4.596, 0.795, 13.663], [7.487, 0.291, 22.655], [4.766, 7.302, 22.847], [8.637, 1.938, 21.036], [4.689, 3.762, 19.861], [-0.486, 7.304, 22.852], [3.651, 2.05, 23.134], [6.238, 7.295, 24.238], [6.23, 8.844, 20.731], [3.69, 1.738, 16.258], [0.987, 0.304, 24.242], [7.536, 5.539, 24.608], [8.902, 2.049, 23.137], [5.598, 2.886, 18.08], [5.09, 2.047, 24.662], [2.283, 9.056, 24.613], [1.843, 5.257, 14.336], [4.354, 6.813, 16.075], [7.774, 3.678, 20.569], [0.597, 5.111, 15.941], [9.731, 8.964, 19.271], [10.154, 9.643, 14.702], [8.612, 5.589, 21.039], [7.398, 0.263, 20.518], [2.238, 3.802, 22.649], [2.288, 5.554, 24.603], [2.285, 2.057, 24.611], [8.904, 5.548, 23.136], [8.504, -0.065, 18.918], [4.538, 5.195, 18.244], [0.959, 1.707, 20.389], [8.9, 9.051, 23.14], [6.236, 0.294, 24.24], [3.052, 5.468, 20.87], [5.094, 5.548, 24.659], [3.655, 5.551, 23.131], [5.995, 5.19, 20.621], [-0.484, 3.799, 22.851], [6.174, 2.531, 20.486], [0.542, 6.732, 19.774], [0.992, 3.802, 24.237], [3.65, 9.052, 23.138], [5.089, 9.047, 24.666], [2.237, 0.308, 22.656], [3.637, 6.421, 17.543], [0.813, 0.586, 17.071], [9.733, 5.74, 19.234], [3.41, 7.7, 18.845], [6.225, 2.911, 13.408], [2.912, 4.433, 13.332], [5.08, 8.805, 19.208], [9.704, 5.95, 12.033], [5.627, 8.564, 12.448], [3.18, 0.758, 18.64], [5.033, 2.087, 14.668], [2.602, 3.45, 18.868], [2.033, 8.918, 15.942], [-0.179, 8.532, 17.376], [-0.225, 4.178, 19.887], [2.322, 0.795, 11.985], [9.965, 5.578, 17.607], [5.032, 9.346, 17.57], [5.444, 4.007, 15.645], [7.027, 5.803, 16.324], [0.608, 9.558, 16.238], [8.032, 3.198, 16.274], [0.942, 3.299, 16.309], [6.829, 4.119, 17.029], [5.825, 7.81, 13.992], [4.366, 5.327, 13.328], [3.405, 3.12, 14.256], [7.737, 4.458, 18.676], [5.903, 7.381, 18.861]]}, "run_times": ["melt and quench of 2 cells with the learned potential PET-MAD, 64 runs (173 atoms): 3,516 to 6,441 s each on 4 vCPUs (AMD EPYC).", "r²SCAN relaxation, 128 runs (173 atoms): 107 to 1,546 s each on 16 vCPUs (AMD EPYC, Intel Xeon).", "HSE06 single point, 4 runs (173 atoms): 647 to 3,188 s each on 16 vCPUs (AMD EPYC, Intel Xeon)."]}